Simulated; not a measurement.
{"formula": "La3Pt2Sn4", "space_group": "C2/m", "property": "electric field gradients and quadrupole couplings", "method": {"name": "r²SCAN", "program": "dft", "known_error": "These runs use's own PAW data, which differ from the ground state's."}, "notes": ["The gradients are for atoms at rest. Vzz is the tensor's principal value of largest size. A coupling is the size of eQVzz/h, for the isotope's tabulated quadrupole moment Q (Stone, IAEA, INDC(NDS)-0833, 2021). A site's number counts its element's sites in the structure's order.", "Spin–orbit coupling is left out, which can move the gradients at and beside Pt and Sn. In our tests it moved some heavy elements' by next to nothing, and Bi's in Bi₂Se₃ by over half.", "We haven't compared a gradient at Pt with measurement, so the known error doesn't cover it."], "caution": "Some of these results are doubtful; see the notes after them.", "values": {"sites": {"La1": {"Vzz_1e21_V_per_m2": 6.45, "asymmetry": 0.78, "isotope": "139La", "quadrupole_coupling_size_MHz": 32.1, "highest_NQR_line_MHz": 6.45}, "La2": {"Vzz_1e21_V_per_m2": -4.06, "asymmetry": 0.1, "isotope": "139La", "quadrupole_coupling_size_MHz": 20.2, "highest_NQR_line_MHz": 4.33}, "Pt": {"Vzz_1e21_V_per_m2": 27.9, "asymmetry": 0.3, "Vzz_axis": "at 82° to its shortest bond (to Sn)"}, "Sn1": {"Vzz_1e21_V_per_m2": 12.7, "asymmetry": 0.71}, "Sn2": {"Vzz_1e21_V_per_m2": -15.1, "asymmetry": 0.9}}}, "structure": {"cell": {"a": 11.959, "b": 4.7, "c": 9, "beta": 102.78}, "sites": [["La", "2a", 0, 0, 0], ["La", "4i", 0.3431, 0, 0.3429], ["Pt", "4i", 0.4084, 0, 0.7293], ["Sn", "4i", 0.0676, 0, 0.3868], ["Sn", "4i", 0.2675, 0, 0.9143]], "relaxed_in": "r²SCAN", "starting_structure": "a guess, made by putting other elements into a known structure and scaling its cell"}, "ground_state": {"method": "r²SCAN", "program": "dft", "energy_above_hull_meV_per_atom": 36, "magnetic_order": "none"}, "notes_on_the_results": {"notes": ["By Löwdin's projections in the DFT code, Pt's d orbitals hold 9.07 electrons, and dxy + dx²−y² − (dxz + dyz)/2 − dz² is −0.12, with z along the axis of Vzz. These counts move charge from anions to cations, so they compare only between sites with like neighbours, and to about 0.03 electron. A positive imbalance makes Vzz more positive, but uneven p orbitals, which aren't counted, often outweigh it.", "The gradient at Pt is what is left of large parts that cancel.", "At La1, La2, Sn1 and Sn2, a coarser mesh of k-points may change the gradient by up to a quarter, or by 0.04 × 10²¹ V/m² where it is small.", "Where the asymmetry is near 1, Vzz's sign and axis say little."]}, "run_times": {"this_property": ["r²SCAN single point with electric field gradients (9 atoms, 1,728 k-points): 1.9 min on 16 vCPUs (Intel Xeon).", "r²SCAN single point with electric field gradients on a coarser k-mesh as a check (9 atoms, 784 k-points): 3.3 min on 4 vCPUs (Intel Xeon).", "r²SCAN single point (9 atoms, 432 k-points): 23 s on 16 vCPUs (AMD EPYC).", "Together these used 50 vCPU-minutes."]}}